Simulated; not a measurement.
{"formula": "Hf3ZrPd12", "space_group": "P4/mmm", "property": "relaxed structure and formation energy", "method": {"name": "r²SCAN", "program": "dft", "known_error": "On alloys and other crystals with few anions or none in our tests, it missed measured formation enthalpies by 0.05 eV per atom and volumes by 1.5% on average. Its competing phases and elements may have used any of our builds. Put on one zero, their energies agreed within 0.13 meV per atom in nine of ten, but about one magnetic run in fifty ended in another state."}, "notes": ["A learned potential took the relaxation's first steps, and DFT finished it. No distortion of lower symmetry was looked for, except any that an order of spins or orbitals brings, so the crystal may be unstable against one.", "The values with spin–orbit coupling rest on a further run, with no atom moved. All the others leave it out.", "The hull is built from a list of measured and predicted phases of these elements, in the same method. Most of those were relaxed by a learned potential and then loosely by DFT, which in a few left the potential's cell as it was.", "In our tests the cohesive energies of 22 transition metals missed by 0.4 eV per atom on average, and a compound carries its elements' errors in proportion.", "The states at the Fermi level are averaged over about 0.1 eV.", "A label such as Hf1 counts that element's sites, in the structure's order.", "The formation energy is relative to hcp Hf, ω-Zr (lower in r²SCAN than its usual form) and fcc Pd (ferromagnetic in r²SCAN, unlike the real metal; the moments lower that metal by about 10 meV per Pd atom).", "Our list of phases has no other structure of this formula, so none was compared."], "values": {"formation_energy_eV_per_atom": -0.853, "energy_above_hull_meV_per_atom": 19, "cohesive_energy_eV_per_atom": 5.48, "band_gap_eV": 0.0, "states_at_fermi_level_per_eV_per_atom": 0.18, "unenhanced_sommerfeld_coefficient_mJ_per_K2_per_mol_of_atoms": 0.42, "density_g_per_cm3": 12.48, "volume_Å3_per_atom": 15.83, "magnetic_order": "none", "formation_energy_with_spin_orbit_eV_per_atom": -0.853, "band_gap_with_spin_orbit_eV": 0.0, "states_at_fermi_level_with_spin_orbit_per_eV_per_atom": 0.16, "dimensions_of_bonding": 3, "is_polar": false, "nearest_neighbours_Å": {"Hf–Pd": 2.81, "Pd–Pd": 2.81, "Zr–Pd": 2.82}, "neighbours": {"Hf1 and Hf2": "12 Pd at 2.81 to 2.82 Å [cuboctahedron]", "Zr": "12 Pd (4 at 2.82 and 8 at 2.83 Å) [cuboctahedron]", "Pd1, Pd3 and Pd4": "8 Pd at 2.81 to 2.82 Å and 4 Hf at 2.82 Å [cuboctahedron]", "Pd2": "4 Zr at 2.82 Å and 8 Pd at 2.83 Å [cuboctahedron]", "Pd5": "2 Hf at 2.81 Å, 8 Pd (2 at 2.81, 4 at 2.82 and 2 at 2.83 Å) and 2 Zr at 2.83 Å [cuboctahedron]"}, "shortest_distances_of_other_pairs_Å": {"Hf–Hf": 3.98, "Zr–Zr": 3.98, "Hf–Zr": 3.99}, "lowest_mixture_of_other_formulas": [{"formula": "HfPd3", "space_group": "P6_3/mmc", "share_of_atoms": 0.75, "formation_energy_eV_per_atom": -0.881, "structure_is_from": "the Materials Project"}, {"formula": "ZrPd3", "space_group": "P6_3/mmc", "share_of_atoms": 0.25, "formation_energy_eV_per_atom": -0.847, "structure_is_from": "the Materials Project"}], "energy_above_that_mixture_meV_per_atom": 19}, "structure": {"cell": {"a": 3.984, "c": 15.951}, "sites": [["Hf", "1a", 0, 0, 0], ["Hf", "2g", 0, 0, 0.2496], ["Zr", "1b", 0, 0, 0.5], ["Pd", "1c", 0.5, 0.5, 0], ["Pd", "1d", 0.5, 0.5, 0.5], ["Pd", "2h", 0.5, 0.5, 0.2494], ["Pd", "4i", 0, 0.5, 0.1247], ["Pd", "4i", 0, 0.5, 0.374]], "relaxed_in": "r²SCAN", "before_relaxation": {"source": "a calculated one from the Alexandria database", "space_group": "P4/mmm", "cell": {"a": 4.017, "c": 16.07}, "sites": [["Hf", "1a", 0, 0, 0], ["Hf", "2g", 0, 0, 0.2495], ["Zr", "1b", 0, 0, 0.5], ["Pd", "1c", 0.5, 0.5, 0], ["Pd", "1d", 0.5, 0.5, 0.5], ["Pd", "2h", 0.5, 0.5, 0.2491], ["Pd", "4i", 0, 0.5, 0.1245], ["Pd", "4i", 0, 0.5, 0.3736]]}}, "notes_on_the_results": {"notes": ["No lower state came from starting with parallel spins."]}, "run_times": {"relaxation_and_ground_state": ["The learned potential PET-MAD, first guess at the structure, which DFT may not use (16 atoms): 16 s on 4 vCPUs (Intel Xeon).", "r²SCAN single point, 2 runs (16 atoms): 25 s (32 k-points, spin-polarised) and 33 s (243 k-points, light settings) on 4 vCPUs (Intel Xeon).", "r²SCAN single point, 3 runs (16 atoms): from 15 s (243 k-points, spin-polarised, light settings) to 44 s (864 k-points) on 16 vCPUs (Intel Xeon), summing to 88 s.", "r²SCAN relaxation (16 atoms, 196 k-points, 5 steps): 21 s on 16 vCPUs (Intel Xeon).", "r²SCAN single point with band energies (16 atoms, 196 k-points, bands at 111 k-points): 30 s on 16 vCPUs (Intel Xeon).", "r²SCAN single point with density of states (16 atoms, 98 k-points, 784-point k-mesh for the density of states): 15 s on 16 vCPUs (Intel Xeon).", "r²SCAN+SOC single point with density of states (16 atoms, 98 k-points, 784-point k-mesh for the density of states): 87 s on 16 vCPUs (Intel Xeon).", "Together these used 69 vCPU-minutes."]}}